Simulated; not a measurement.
{"formula": "RbTlZn2Br6", "space_group": "C2/c", "property": "electric field gradients and quadrupole couplings", "method": {"name": "r²SCAN+rVV10", "program": "dft", "known_error": "In our tests on 74 crystals, 83 quadrupole couplings of various elements lay typically 10% from the measured ones, and within 25% four times in five, though small ones can be far off."}, "notes": ["The gradients are for atoms at rest. Vzz is the tensor's principal value of largest size. A coupling is the size of eQVzz/h, for the isotope's tabulated quadrupole moment Q (Stone, IAEA, INDC(NDS)-0833, 2021). A site's number counts its element's sites in the structure's order.", "Spin–orbit coupling is left out, which can move the gradients at and beside Tl. In our tests it moved some heavy elements' by next to nothing, and Bi's in Bi₂Se₃ by over half.", "We haven't compared a gradient at Tl with measurement, so the known error doesn't cover it.", "The remaining notes are on the crystal's structure and ground state.", "Without spin–orbit coupling, the gap in r²SCAN+rVV10 of a halide of Tl or Pb is typically about 10% too narrow.", "With spin–orbit coupling a gap in r²SCAN+rVV10 is usually too narrow, so it needn't be nearer the real one than the gap without."], "caution": "Some of these results are doubtful; see the notes after them.", "values": {"sites": {"Rb": {"Vzz_1e21_V_per_m2": 1.65, "asymmetry": 0.94, "isotope": "87Rb", "quadrupole_coupling_size_MHz": 5.32, "highest_NQR_line_MHz": 3.03}, "Tl": {"Vzz_1e21_V_per_m2": 13.7, "asymmetry": 0.06}, "Zn": {"Vzz_1e21_V_per_m2": -4.18, "asymmetry": 0.81, "isotope": "67Zn", "quadrupole_coupling_size_MHz": 12.3, "highest_NQR_line_MHz": 3.37}, "Br1": {"Vzz_1e21_V_per_m2": 22.5, "asymmetry": 0.26, "Vzz_axis": "towards a neighbouring Zn", "isotope": "79Br", "quadrupole_coupling_size_MHz": 168, "highest_NQR_line_MHz": 85.0}, "Br2": {"Vzz_1e21_V_per_m2": 25.3, "asymmetry": 0.18, "Vzz_axis": "towards a neighbouring Zn", "isotope": "79Br", "quadrupole_coupling_size_MHz": 189, "highest_NQR_line_MHz": 94.8}, "Br3": {"Vzz_1e21_V_per_m2": -21.7, "asymmetry": 0.48, "Vzz_axis": "at 89° to its shortest bond (to Zn)", "isotope": "79Br", "quadrupole_coupling_size_MHz": 162, "highest_NQR_line_MHz": 84.0}}}, "structure": {"cell": {"a": 10.654, "b": 14.321, "c": 9.207, "beta": 88.78}, "sites": [["Rb", "4e", 0, 0.1128, 0.25], ["Tl", "4e", 0, 0.5305, 0.25], ["Zn", "8f", 0.1847, 0.3438, 0.4665], ["Br", "8f", 0.0357, 0.341, 0.0513], ["Br", "8f", 0.2082, 0.0126, 0.5225], ["Br", "8f", 0.2167, 0.2646, 0.7057]], "relaxed_in": "r²SCAN+rVV10", "starting_structure": "a calculated one from the Alexandria database"}, "ground_state": {"method": "r²SCAN+rVV10", "program": "dft", "energy_above_hull_meV_per_atom": 51, "magnetic_order": "none"}, "notes_on_the_results": {"notes": ["By Löwdin's projections, Br1's p orbital along the axis of Vzz holds 1.76 electrons, and the two across it 1.88 each on average; Br2's p orbital along the axis of Vzz holds 1.76 electrons, and the two across it 1.93 each on average; Br3's p orbital along the axis of Vzz holds 1.96 electrons, and the two across it 1.81 each on average. These counts move charge from anions to cations, so they compare only between sites with like neighbours, and to about 0.03 electron. In our tests an imbalance of under 0.2 electron followed the gradient poorly.", "Where the asymmetry is near 1, Vzz's sign and axis say little.", "The remaining notes are on the crystal's structure and ground state.", "The crystal's relaxation moved far from the starting structure."]}, "run_times": {"this_property": ["r²SCAN+rVV10 single point with electric field gradients (20 atoms, 60 k-points): 20 s on 16 vCPUs (Intel Xeon).", "r²SCAN+rVV10 single point (20 atoms, 60 k-points): 25 s on 16 vCPUs (Intel Xeon).", "Together these used 12 vCPU-minutes."]}}